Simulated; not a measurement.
{"formula": "La3Zn4Ga2", "space_group": "C2/m", "property": "magnetic ground state among collinear orders", "method": {"name": "r²SCAN", "program": "dft", "known_error": "On metals with no moment on V to Ni or in an f shell in our tests, it told rightly whether a magnet has a net moment or is an antiferromagnet in 4 of 7, gave moments to 7 of 18 that have no magnetic order, and made weak magnets' moments several times too large. Its competing phases and elements may have used any of our builds. Put on one zero, their energies agreed within 0.13 meV per atom in nine of ten, but about one magnetic run in fifty ended in another state."}, "notes": ["The moments are spins alone, and a site's is that within a sphere whose radius is about 0.4 of its atom's shortest bond.", "A label such as La1 counts that element's sites, in the structure's order.", "The polarisation is averaged over about 0.1 eV."], "caution": "Some of these results are doubtful; see the notes after them.", "structure": {"cell": {"a": 11.102, "b": 4.519, "c": 8.802, "beta": 108.32}, "sites": [["La", "2a", 0, 0, 0], ["La", "4i", 0.3314, 0, 0.3329], ["Zn", "4i", 0.0574, 0, 0.3925], ["Zn", "4i", 0.2841, 0, 0.9519], ["Ga", "4i", 0.3934, 0, 0.7261]], "relaxed_in": "r²SCAN", "starting_structure": "a calculated one from the Alexandria database"}, "values": {"magnetic_order": "ferromagnetic", "kind_of_order_is_decided_in_this_method": true, "net_moment_μB_per_formula_unit": 1.13, "magnetisation_T": 0.063, "site_moments_μB": {"La1": 0.1, "La2": 0.12}, "spin_polarisation_at_fermi_level_percent": 27, "list_of_orders": [{"order": "parallel spins", "energy_meV_per_magnetic_atom": 0}, {"order": "no moments", "energy_meV_per_magnetic_atom": 8.2}]}, "ground_state": {"method": "r²SCAN", "program": "dft", "energy_above_hull_meV_per_atom": 28}, "notes_on_the_results": {"notes": ["By their coarse meshes of k-points, the list's energies can be several meV off.", "DFT often gives a metal weak moments that the real one lacks, so this one's may not be real.", "This is the lowest state found from seven collinear starts. The list's distances and energies, per La, are from rougher runs with fewer k-points, on the structure relaxed from parallel spins. With the full k-points, and relaxed only where that promised a gain, the best other state lies 9.4 meV per La higher."]}}